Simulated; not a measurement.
{"formula": "Hf3Ti2Al4", "space_group": "C2/m", "property": "Bader charges", "method": {"name": "r²SCAN, with Bader's analysis of the density", "program": "our DFT code", "known_error": "In our tests on over 100 crystals, our DFT code's and VASP's mean charges of an element differed by 0.01 e in the median, and by about 0.3 e at most, in perchlorates, where our DFT code's match a calculation with all the electrons."}, "notes": ["Sites are numbered by element in the order of the structure's list, and are given only where an element's atoms differ by 0.05 e or more.", "A Bader charge is not an oxidation state: in a salt it's usually smaller, and in an alloy it also counts how the atoms share the space.", "Our own script averages the atoms' charges, and gives any maximum of the density on a bond between two like atoms of a non-metal or metalloid to those atoms.", "Electrons between the atoms, as in an electride, count as an atom's unless the density has a maximum there.", "The values leave out spin–orbit coupling."], "values": {"mean_charges_e": {"Hf": 0.8, "Ti": 0.75, "Al": -0.98}, "charges_of_unlike_sites_e": {"Al1": -1.1, "Al2": -0.86}, "mean_basin_volumes_Å3": {"Hf": 17.8, "Ti": 13.5, "Al": 20.8}}, "structure": {"cell": {"a": 10.2, "b": 4.48, "c": 8.477, "beta": 122.29}, "sites": [["Hf", "2a", 0, 0, 0], ["Hf", "4i", 0.3417, 0, 0.3252], ["Ti", "4i", 0.3603, 0, 0.691], ["Al", "4i", 0.0506, 0, 0.3841], ["Al", "4i", 0.2935, 0, 0.9552]], "relaxed_in": "r²SCAN", "starting_structure": "a calculated one from the Alexandria database"}, "ground_state": {"method": "r²SCAN", "program": "our DFT code", "energy_above_hull_meV_per_atom": 114, "magnetic_order": "none"}, "run_times": {"this_property": ["Our DFT code, r²SCAN single point with Bader charges (9 atoms, 576 k-points): 17 s on 16 vCPUs (AMD EPYC)."]}}